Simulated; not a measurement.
{"formula": "Cu3TiS4", "space_group": "P-43m", "property": "optical response and colour of a metal", "method": {"name": "r²SCAN", "program": "dft", "known_error": "In our tests on 21 metals, its reflectance near 633 nm missed the measured one by 4 percentage points in the median, but by 19 to 28 in copper, TiN and AuAl₂, and in an earlier test by 38 in VN."}, "notes": ["The spectrum is that of independent particles, without local fields or spin–orbit coupling. The free electrons' damping isn't calculated, but taken as 0.1 eV. The transitions between bands are smeared by 0.1 eV, and their lifetimes, which would smooth peaks and dips, are left out.", "A reflectance is a flat surface's at normal incidence, and the colour is that of its mirror reflection in daylight. They and ε are means over polarisations. The film is free-standing and has that mean ε, and the sunlight is AM1.5G. The sphere is far smaller than the wavelength, and a value for a range is a mean over photon energy. The dip is the lowest clear local minimum from 390 to 750 nm, and its place is only rough.", "r²SCAN puts the filled d bands of Cu too high, so any transitions from them begin too low, in a true metal by some tenths of an eV. These are the figures of the magnetic order that is given, and can change much with that order. The plasma energy and colour can be far off if the moments are false.", "The lowest plasmon is taken as the first energy at which ε₁ rises through zero with an ε₂ under 2, or under 5 if that zero is sharp. The strongest peak of energy loss can lie far higher. Over 8 eV ε₁ often grazes zero, so the plasmon can be many eV wide, and another zero could have counted. Its energy hasn't been tested against measurement."], "caution": "The crystal's structure or ground state is in some doubt; see the notes after the results.", "structure": {"cell": {"a": 5.279}, "sites": [["Cu", "3c", 0, 0.5, 0.5], ["Ti", "1a", 0, 0, 0], ["S", "4e", 0.2505, 0.2505, 0.2505]], "relaxed_in": "r²SCAN", "starting_structure": "a calculated one from the Alexandria database"}, "values": {"unscreened_plasma_energy_of_free_electrons_eV": 1.49, "lowest_plasmon_eV": 19.09, "interband_onset_eV": null, "reflectance_percent": {"450 nm": 47, "550 nm": 31, "633 nm": 38, "650 nm": 37}, "permittivity_at_633_nm": {"ε1": 10, "ε2": 10}, "dip_in_reflectance": {"wavelength_nm": 560, "reflectance_percent": 31}, "interband_ε2": {"0.5 eV": 14, "0.75 eV": 14, "1 eV": 5.9, "1.25 eV": 4.1, "1.5 eV": 2.4, "2 eV": 11, "3 eV": 11, "5 eV": 2.8}, "colour_CIELAB": {"L*": 66, "a*": 8, "b*": -14, "C*": 16}, "sunlight_absorbed_by_an_opaque_piece_percent": 65, "daylight_through_a_10_nm_film_percent": 42, "absorption_of_a_small_sphere_in_water_um2_per_um3": {"400 to 700 nm": 14, "700 to 1350 nm": 5.2}, "mean_interband_ε2_from_800_to_2500_nm": 8.0}, "ground_state": {"method": "r²SCAN", "program": "dft", "energy_above_hull_meV_per_atom": 31, "magnetic_order": "ferromagnetic", "kind_of_order_is_decided_in_this_method": false}, "notes_on_the_results": {"notes": ["The mean ε₁ first rises through zero at 0.47 eV, but with an ε₂ of 15 that is too damped to count as a plasmon. The lowest zero that is sharp, or has little loss, is the plasmon at 19.09 eV.", "Up to 8 eV, the mean ε₂ of the transitions between bands has local peaks of 11 at 2.0 eV, 16 at 2.7 eV and 6.1 at 6.2 eV. It is already over 1 at 0.3 eV, the lowest energy that is looked at, so no onset is given. A clear window, in which it stays under 1 just above the plasmon, is looked for only where the plasmon lies under 5 eV.", "Between 0.5 and 5 eV, a small sphere of it in water absorbs with its most prominent peak at 3.92 eV, where its cross-section for each volume is 60 μm² per μm³ and ε is −0.08 + 3.9i. The sphere's plasmon needs ε₁ near −3.5 and a small ε₂.", "The remaining notes are on the crystal's structure and ground state.", "Another structure of this formula, one from Alexandria in space group P-43m too but with its atoms arranged differently, lies 11 meV per atom below the crystal.", "The magnetic order is undecided, since the lowest states are too close to rank with confidence. DFT often gives a metal weak moments that the real one lacks, so this one's may not be real."]}, "run_times": {"this_property": ["r²SCAN single point with independent-particle optics (8 atoms, 686 k-points, 96 bands, k·p interpolation between the k-points, spin-polarised): 2.1 min on 4 vCPUs (Intel Xeon)."]}}